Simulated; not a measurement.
{"formula": "Na2VBr2Cl2", "space_group": "Cmmm", "property": "band gap", "method": {"name": "HSE06, without phonons or spin–orbit coupling", "program": "dft", "known_error": "In our tests on 44 magnetic insulators of 3d metals, HSE06 missed the measured gap, mostly an edge of absorption, by 0.7 eV on average, and was usually too wide."}, "notes": ["Whether the gap is direct is judged in the zone of the magnetic cell, which is twice as large as the crystal's primitive cell and folds its bands.", "Excitations within a partly filled d shell can absorb light far below this gap.", "The remaining notes are on the crystal's structure and ground state.", "r²SCAN+U+rVV10 can choose the wrong magnetic order, or give one to a crystal that really has none."], "values": {"band_gap_eV": 4.33, "gap_type": "direct", "least_direct_gap_eV": 4.33, "sizes_of_the_largest_moments_within_atomic_spheres_μB": {"V": 2.52}}, "structure": {"cell": {"a": 7.769, "b": 11.59, "c": 3.83}, "sites": [["Na", "4e", 0.25, 0.25, 0], ["V", "2c", 0.5, 0, 0.5], ["Br", "4g", 0.2599, 0, 0], ["Cl", "4j", 0, 0.2824, 0.5]], "relaxed_in": "r²SCAN+U+rVV10 (U = 1 eV on V)", "starting_structure": "a calculated one, made by putting other elements into a structure from the Materials Project or the Crystallography Open Database and relaxing it with the learned potential PET-OMat"}, "ground_state": {"method": "r²SCAN+U+rVV10", "program": "dft", "energy_above_hull_meV_per_atom": 13, "band_gap_eV": 3.27, "magnetic_order": "antiferromagnetic"}, "notes_on_the_results": {"notes": ["The remaining notes are on the crystal's structure and ground state.", "The crystal's relaxation began in space group C2/m with 7 atoms in the primitive cell, and ended within 0.03 Å of the higher symmetry of space group Cmmm."]}, "run_times": {"this_property": ["HSE06 single point with band energies (14 atoms, 24 k-points, bands at 7 k-points, spin-polarised): 66 s on 16 vCPUs (Intel Xeon)."]}}